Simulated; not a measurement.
{"formula": "MnCuAuZn", "space_group": "F-43m", "property": "relaxed structure and formation energy", "method": {"name": "r²SCAN", "program": "our DFT code", "known_error": "On magnetic metals in our tests, it missed measured formation enthalpies by 0.08 eV per atom and volumes by 2% on average. Its competing phases and elements may have used any of our builds. Put on one zero, their energies agreed within 0.13 meV per atom in nine of ten, but about one magnetic run in fifty ended in another state."}, "notes": ["A learned potential took the relaxation's first steps, and DFT finished it. No distortion of lower symmetry was looked for, except any that an order of spins or orbitals brings, so the crystal may be unstable against one.", "The values with spin–orbit coupling rest on a further run, with no atom moved and the spins started along c. All the others leave it out. In our tests on six compounds, our DFT code and VASP differed by 0.01 eV per atom on average in the coupling's effect on the formation energy.", "The hull is built from a list of measured and predicted phases of these elements, in the same method. Most of those were relaxed by a learned potential and then loosely by DFT, which in a few left the potential's cell as it was.", "In our tests the cohesive energies of 22 transition metals missed by 0.4 eV per atom on average, and a compound carries its elements' errors in proportion.", "The states at the Fermi level are averaged over about 0.1 eV.", "Our list of phases has no other structure of this formula, so none was compared.", "r²SCAN can give a metal moments that are too large, or that the real one lacks, and can choose the wrong order."], "values": {"formation_energy_eV_per_atom": -0.168, "energy_above_hull_meV_per_atom": 59, "cohesive_energy_eV_per_atom": 3.17, "band_gap_eV": 0.0, "states_at_fermi_level_per_eV_per_atom": 0.37, "unenhanced_sommerfeld_coefficient_mJ_per_K2_per_mol_of_atoms": 0.86, "density_g_per_cm3": 10.89, "volume_Å3_per_atom": 14.52, "magnetic_order": "ferromagnetic", "kind_of_order_is_decided_in_this_method": true, "net_moment_μB_per_formula_unit": 4.16, "formation_energy_with_spin_orbit_eV_per_atom": -0.183, "band_gap_with_spin_orbit_eV": 0.0, "states_at_fermi_level_with_spin_orbit_per_eV_per_atom": 0.36, "dimensions_of_bonding": 3, "is_polar": false, "nearest_neighbours_Å": {"Cu–Zn": 2.66, "Mn–Au": 2.66, "Mn–Cu": 2.66}, "neighbours": {"Mn": "4 Cu at 2.66 Å, 4 Au at 2.66 Å and 6 Zn at 3.07 Å", "Cu": "4 Mn at 2.66 Å, 4 Zn at 2.66 Å and 6 Au at 3.07 Å", "Au": "4 Mn at 2.66 Å, 4 Zn at 2.66 Å and 6 Cu at 3.07 Å", "Zn": "4 Cu at 2.66 Å, 4 Au at 2.66 Å and 6 Mn at 3.07 Å"}, "lowest_mixture_of_other_formulas": [{"formula": "MnAu", "space_group": "P4/mmm", "share_of_atoms": 0.5, "formation_energy_eV_per_atom": -0.345, "structure_is_from": "the Materials Project"}, {"formula": "Cu5Zn8", "space_group": "I-43m", "share_of_atoms": 0.342, "formation_energy_eV_per_atom": -0.126, "structure_is_from": "the Materials Project"}, {"formula": "Cu3Zn", "space_group": "Pm-3m", "share_of_atoms": 0.158, "formation_energy_eV_per_atom": -0.076, "structure_is_by_analogy": true}], "energy_above_that_mixture_meV_per_atom": 59}, "structure": {"cell": {"a": 6.148}, "sites": [["Mn", "4a", 0, 0, 0], ["Cu", "4c", 0.25, 0.25, 0.25], ["Au", "4d", 0.75, 0.75, 0.75], ["Zn", "4b", 0.5, 0.5, 0.5]], "relaxed_in": "r²SCAN", "before_relaxation": {"source": "a calculated one from the Open Quantum Materials Database", "space_group": "F-43m", "cell": {"a": 6.171}, "sites": [["Mn", "4a", 0, 0, 0], ["Cu", "4c", 0.25, 0.25, 0.25], ["Au", "4d", 0.75, 0.75, 0.75], ["Zn", "4b", 0.5, 0.5, 0.5]]}}, "notes_on_the_results": {"notes": ["The formation energy is relative to antiferromagnetic δ-Mn (lower in r²SCAN than its usual form), fcc Cu, fcc Au and hcp Zn."]}, "run_times": {"relaxation_and_ground_state": ["The learned potential PET-OMat, first guess at the structure, which DFT may not use (4 atoms): 12 s on 4 vCPUs (AMD EPYC).", "Our DFT code, r²SCAN single point, 6 runs (spin-polarised): from 7 s (4 atoms, 6×6×6 k-mesh) to 34 s (16 atoms, 128 k-points, light settings) on 4 vCPUs (AMD EPYC), summing to 1.9 min.", "Our DFT code, r²SCAN single point (8 atoms, 864 k-points, spin-polarised): 12 s on 16 vCPUs (AMD EPYC).", "Our DFT code, r²SCAN relaxation (4 atoms, 9×9×9 k-mesh, spin-polarised, 5 steps): 15 s on 4 vCPUs (AMD EPYC).", "Our DFT code, r²SCAN relaxation, 2 runs (spin-polarised): 11 s (4 atoms, 15×15×15 k-mesh, 4 steps) and 14 s (8 atoms, 392 k-points, 5 steps) on 16 vCPUs (AMD EPYC).", "Our DFT code, r²SCAN single point with band energies (4 atoms, 15×15×15 k-mesh, bands at 132 k-points, spin-polarised): 27 s on 4 vCPUs (AMD EPYC).", "Our DFT code, r²SCAN single point with density of states (4 atoms, 13×13×13 k-mesh, spin-polarised): 18 s on 4 vCPUs (AMD EPYC).", "Our DFT code, r²SCAN+SOC single point with density of states (4 atoms, 13×13×13 k-mesh): 34 s on 16 vCPUs (AMD EPYC).", "Together these used 31 vCPU-minutes."]}}